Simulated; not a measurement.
{"formula": "Ta2Nb6W", "space_group": "P-1", "property": "relaxed structure and formation energy", "method": {"name": "r²SCAN", "program": "dft", "known_error": "On alloys and other crystals with few anions or none in our tests, it missed measured formation enthalpies by 0.05 eV per atom and volumes by 1.5% on average. Its competing phases and elements may have used any of our builds. Put on one zero, their energies agreed within 0.13 meV per atom in nine of ten, but about one magnetic run in fifty ended in another state."}, "notes": ["A learned potential took the relaxation's first steps, and DFT finished it. No distortion of lower symmetry was looked for, except any that an order of spins or orbitals brings, so the crystal may be unstable against one.", "The values with spin–orbit coupling rest on a further run, with no atom moved. All the others leave it out.", "The hull is built from a list of measured and predicted phases of these elements, in the same method. Most of those were relaxed by a learned potential and then loosely by DFT, which in a few left the potential's cell as it was.", "In our tests the cohesive energies of 22 transition metals missed by 0.4 eV per atom on average, and a compound carries its elements' errors in proportion.", "The states at the Fermi level are averaged over about 0.1 eV.", "A label such as Nb1 counts that element's sites, in the structure's order.", "The formation energy is relative to bcc Ta, bcc Nb and bcc W.", "Our list of phases has no other structure of this formula, so none was compared."], "structure": {"cell": {"a": 2.85, "b": 7.148, "c": 8.06, "alpha": 79.01, "beta": 90.07, "gamma": 82.2}, "sites": [["Ta", "2i", 0.1212, 0.6663, 0.555], ["Nb", "2i", 0.225, 0.3301, 0.1099], ["Nb", "2i", 0.3446, 0.9987, 0.6701], ["Nb", "2i", 0.4373, 0.6723, 0.2196], ["W", "1a", 0, 0, 0]], "relaxed_in": "r²SCAN", "before_relaxation": {"source": "a calculated one from the Alexandria database", "space_group": "P-1", "cell": {"a": 2.844, "b": 7.243, "c": 8.044, "alpha": 79.23, "beta": 89.41, "gamma": 82.29}, "sites": [["Ta", "2i", 0.1189, 0.666, 0.555], ["Nb", "2i", 0.2245, 0.3304, 0.1098], ["Nb", "2i", 0.3425, 0.999, 0.67], ["Nb", "2i", 0.4395, 0.6707, 0.22], ["W", "1a", 0, 0, 0]]}}, "values": {"formation_energy_eV_per_atom": -0.005, "energy_above_hull_meV_per_atom": 22, "cohesive_energy_eV_per_atom": 6.95, "band_gap_eV": 0.0, "states_at_fermi_level_per_eV_per_atom": 1.17, "unenhanced_sommerfeld_coefficient_mJ_per_K2_per_mol_of_atoms": 2.76, "density_g_per_cm3": 11.48, "volume_Å3_per_atom": 17.74, "magnetic_order": "none", "formation_energy_with_spin_orbit_eV_per_atom": -0.003, "band_gap_with_spin_orbit_eV": 0.0, "states_at_fermi_level_with_spin_orbit_per_eV_per_atom": 1.18, "dimensions_of_bonding": 3, "is_polar": false, "nearest_neighbours_Å": {"Nb–Nb": 2.79, "Nb–W": 2.79, "Ta–Nb": 2.84}, "neighbours": {"Ta": "10 Nb (5 at 2.84 to 2.88 and 5 at 3.27 to 3.33 Å) and 4 Ta (2 at 2.85, 1 at 2.86 and 1 at 3.24 Å)", "Nb1": "10 Nb (6 at 2.79 to 2.89 and 4 at 3.26 to 3.34 Å), 2 W at 2.82 and 3.26 Å and 2 Ta at 2.88 and 3.29 Å", "Nb2": "8 Nb (5 at 2.79 to 2.88 and 3 at 3.27 to 3.37 Å), 2 W at 2.84 and 3.25 Å and 4 Ta (2 at 2.86 to 2.87 and 2 at 3.27 to 3.29 Å)", "Nb3": "2 W at 2.79 and 3.26 Å, 8 Nb (5 at 2.81 to 2.89 and 3 at 3.26 to 3.34 Å) and 4 Ta (2 at 2.84 to 2.87 and 2 at 3.32 to 3.33 Å)", "W": "12 Nb (6 at 2.79 to 2.84 and 6 at 3.25 to 3.26 Å) and 2 W at 2.85 Å"}, "lowest_mixture_of_other_formulas": [{"formula": "Nb", "share_of_atoms": 0.667}, {"formula": "Ta2W", "space_group": "I4/mmm", "share_of_atoms": 0.333, "formation_energy_eV_per_atom": -0.079, "structure_is_from": "Alexandria"}], "energy_above_that_mixture_meV_per_atom": 22}, "notes_on_the_results": {"notes": ["The relaxed crystal is itself among the listed phases, one from Alexandria.", "No lower state came from starting with parallel or opposed spins."]}, "run_times": {"relaxation_and_ground_state": ["The learned potential PET-MAD, first guess at the structure, which DFT may not use (9 atoms): 8 s on 4 vCPUs (Intel Xeon).", "r²SCAN single point, 17 runs: from 11 s (9 atoms, 224 k-points, light settings) to 2.2 min (9 atoms, 224 k-points, spin-polarised, light settings) on 4 vCPUs, summing to 11 min.", "r²SCAN single point, 3 runs (spin-polarised, light settings): from 16 s (18 atoms, 120 k-points) to 27 s (9 atoms, 224 k-points) on 16 vCPUs, summing to 60 s.", "r²SCAN single point (18 atoms, 120 k-points, spin-polarised, light settings): 4 s on one H100 GPU.", "r²SCAN relaxation, 2 runs (9 atoms): 19 s (280 k-points, 6 steps) and 31 s (600 k-points, 5 steps) on 16 vCPUs (AMD EPYC).", "r²SCAN single point with band energies (9 atoms, 320 k-points, bands at 706 k-points): 26 s on 16 vCPUs (AMD EPYC).", "r²SCAN single point with density of states (9 atoms, 120 k-points, 960-point k-mesh for the density of states): 8 s on 16 vCPUs (AMD EPYC).", "r²SCAN+SOC single point with density of states (9 atoms, 120 k-points, 960-point k-mesh for the density of states): 37 s on 16 vCPUs (AMD EPYC).", "Together these used 91 vCPU-minutes and 4 s of an H100."]}}